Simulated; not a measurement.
{"formula": "ZnMnTe2", "space_group": "P-4m2", "property": "magnetocrystalline anisotropy and orbital moments", "method": {"name": "r²SCAN with spin–orbit coupling, in the projected form, by second variation", "program": "dft", "known_error": "On insulators with first-row d³ or high-spin d⁵ ions in our tests, it missed the measured anisotropy by up to 0.35 meV per magnetic atom. On eight of those in the DFT code, second variation missed by up to 0.13 meV, which was half of that crystal's measured value, and gave the wrong sign for one with a tiny anisotropy. r²SCAN has no unique form for spins that can tilt. On 60 random magnets with small cells, in the DFT code but with older PAW data and coarser k-meshes, the spin–orbit part in its multicollinear form, which we trust less, differed from the projected form's by a median of 21%, and had the other sign for 6. In the projected form, second variation came within 10% of self-consistent runs for 56 of the 58 of those that had both."}, "notes": ["In the calculated order, spins are opposed in all of the Mn–Mn pairs at 4.34 Å and in none at 6.14 Å. The real crystal's pattern can be another.", "The anisotropy is for 0 K, and includes the dipolar energy. We haven't tested the orbital moments against measurements.", "The remaining notes are on the crystal's structure and ground state.", "Without a U, the gap in r²SCAN+rVV10 of a compound with moments on an open d shell can be several times too narrow.", "With spin–orbit coupling a gap in r²SCAN+rVV10 is usually too narrow, so it needn't be nearer the real one than the gap without.", "r²SCAN+rVV10 can choose the wrong magnetic order, or give one to a crystal that really has none."], "caution": "Some of these results are doubtful; see the notes after them.", "structure": {"cell": {"a": 4.34, "c": 6.246}, "sites": [["Zn", "1a", 0, 0, 0], ["Mn", "1c", 0.5, 0.5, 0.5], ["Te", "2g", 0, 0.5, 0.2419]], "relaxed_in": "r²SCAN+rVV10", "starting_structure": "a calculated one from the Materials Project"}, "values": {"anisotropy_constant_MJ_per_m3": -0.21, "anisotropy_energy_meV_per_magnetic_atom": -0.16, "easy_plane_at_right_angles_to": "c", "direction_is_clear_of_the_known_error": false, "orbital_moments_μB": {"spins along c": {"Mn": 0.023}, "spins along a": {"Mn": 0.028}}}, "ground_state": {"method": "r²SCAN+rVV10", "program": "dft", "energy_above_hull_meV_per_atom": 21, "magnetic_order": "antiferromagnetic"}, "notes_on_the_results": {"notes": ["Spin–orbit coupling is added to the collinear state by second variation. In r²SCAN the spin moments within atomic spheres are Mn ±4.31 μB. Without spin–orbit coupling, and on a rough k-mesh, the gap is about 2.0 eV.", "The spins come out lying in the plane at right angles to c. Along c they cost 0.158 meV per magnetic atom more, so K = −0.215 MJ/m³, to within about 0.002 from the k-points and their smearing. In our tests on insulators semilocal functionals have missed by as much as this K, so which direction is easiest is in some doubt.", "In meV per magnetic atom, the energy along a less that along c is made of −0.180 from spin–orbit coupling in second variation and +0.023 from the dipolar fields between the atoms (without a sample's shape). Half the change in each element's spin–orbit energy is Zn +0.000, Mn −0.084, Te −0.095. That splits what two elements cause together equally between them, and would add up to the first part if second order were exact.", "Orbital moments are means over a site's atoms, projected on orthogonalised (Löwdin) atomic orbitals, in second variation, and positive where parallel to the atom's spin.", "The dipolar part is summed over the spin density of the run without spin–orbit coupling. It leaves out each atom's field on itself, taking an atom to be all the points that lie nearest to it. With touching spheres as the atoms, it would be +0.021 meV per magnetic atom, in place of +0.023.", "In its projected form, r²SCAN sees the spin density only along the direction that is being tested, so a tilt of the spins away from that direction has no exchange field.", "The finest k-mesh has 600 points, with a smearing of 0.05 eV. The directions are compared by their free energies at that smearing. The PAW data and the cutoff, of 528 eV, are the defaults of the DFT code."]}, "run_times": {"this_property": ["r²SCAN single point (8 atoms, 75 k-points, spin-polarised): 10 s on 4 vCPUs (Intel Xeon).", "NumPy and SciPy, dipolar sum over the spin density: 3 s on 4 vCPUs (Intel Xeon).", "r²SCAN single point with force-theorem magnetic anisotropy, continued from the converged state (8 atoms, 75 k-points, 600-point k-mesh for the non-self-consistent bands, spin-polarised): 85 s on 4 vCPUs (Intel Xeon).", "Together these used 6.5 vCPU-minutes."]}}